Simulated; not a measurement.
{"formula": "Eu2CrO3", "space_group": "Immm", "property": "plasma frequency and Fermi velocity", "method": {"name": "r²SCAN+U (U = 1 eV on Cr)", "program": "The DFT code and BoltzTraP2 26.3.1", "known_error": "In our tests on 28 metals, its plasma frequencies missed the measured ones by 13% in the median and were mostly too high, most of all in the magnets Fe and FeSn, at 1.7 and 2.6 times the measured."}, "notes": ["BoltzTraP2 interpolated the bands from 950 irreducible k-points. The sums over the Fermi surface are at 300 K, without spin–orbit coupling, averaged over magnetic domains. The plasma frequency is Drude's, unscreened. All electrons are taken to have one mean free path λ, which isn't calculated. Correlations that make electrons heavier are left out.", "These figures depend on the U, and this method can leave a real Mott insulator metallic.", "These are the figures of the magnetic order that is given, and can change much with that order.", "The remaining notes are on the crystal's structure and ground state.", "r²SCAN can make the volume of a compound of divalent Eu 5% too small.", "r²SCAN+U can choose the wrong magnetic order, or give one to a crystal that really has none."], "caution": "Some of these results are doubtful; see the notes after them.", "values": {"plasma_frequency_eV": 0.61, "rms_fermi_velocity_1e5_m_per_s": 0.63, "resistivity_times_mean_free_path_1e-16_ohm_m2": 101, "lowest_plasma_frequency_eV": 0.31, "highest_plasma_frequency_eV": 0.88, "resistivity_times_mean_free_path_along_best_axis_1e-16_ohm_m2": 58.1, "resistivity_times_mean_free_path_along_worst_axis_1e-16_ohm_m2": 245}, "structure": {"cell": {"a": 3.479, "b": 3.874, "c": 12.617}, "sites": [["Eu", "4i", 0, 0, 0.3532], ["Cr", "2a", 0, 0, 0], ["O", "2d", 0.5, 0, 0.5], ["O", "4i", 0, 0, 0.1611]], "relaxed_in": "r²SCAN+U (U = 1 eV on Cr)", "starting_structure": "a calculated one from the Open Quantum Materials Database"}, "ground_state": {"method": "r²SCAN+U", "program": "dft", "energy_above_hull_meV_per_atom": 45, "magnetic_order": "antiferromagnetic"}, "notes_on_the_results": {"notes": ["The plasma frequency is 0.88 eV along a, 0.51 along b and 0.31 along c, with a root mean square of 0.61. On their own k-mesh, these sums have 0.52 states per eV and atom at the Fermi level.", "The resistivity times λ is 58.1 × 10⁻¹⁶ Ω m² along a, 117 along b and 245 along c, with a harmonic mean of 101.", "r²SCAN+U puts europium's filled 4f states too high, so the real crystal may be a semiconductor, with no Fermi surface.", "The remaining notes are on the crystal's structure and ground state.", "The lowest calculated mixture of competing phases rests on the fitted energy of Cr, with which that metal's compounds are usually off by 0.1 eV for each of its atoms, and seldom by over 0.3. Alloys and other metal-rich compounds of Cr are left out in r²SCAN+U, and one of them might lower the mixture.", "In its magnetic order, a distortion strains the crystal by up to 0.3%, which is averaged out in the structure that is given.", "r²SCAN puts europium's filled 4f states too high, which often closes a gap. In that functional the crystal's electrons nearly fill whole bands, so the real one may well be a semiconductor."]}, "run_times": {"this_property": ["r²SCAN+U single point with band energies, 6 runs (12 atoms, 512 k-points, spin-polarised): from 2.0 min (bands at 475 k-points) to 3.2 min (bands at 320 k-points) on 16 vCPUs (Intel Xeon), summing to 15 min.", "BoltzTraP2, band interpolation and Boltzmann transport, 3 runs (12 atoms, 28 bands): from 9 s (144 irreducible k-points) to 13 s (380 irreducible k-points) on 4 vCPUs (AMD EPYC), summing to 32 s.", "Together these used 4.0 vCPU-hours."]}}